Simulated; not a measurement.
{"formula": "FeNiSb4", "space_group": "P2/m", "property": "Bader charges", "method": {"name": "r²SCAN, with Bader's analysis of the density", "program": "our DFT code", "known_error": "In our tests on over 100 crystals, our DFT code's and VASP's mean charges of an element differed by 0.01 e in the median, and by about 0.3 e at most, in perchlorates, where our DFT code's match a calculation with all the electrons."}, "notes": ["Sites are numbered by element in the order of the structure's list, and are given only where an element's atoms differ by 0.05 e or more.", "A Bader charge is not an oxidation state: in a salt it's usually smaller, and in an alloy it also counts how the atoms share the space.", "Our own script averages the atoms' charges, and gives any maximum of the density on a bond between two like atoms of a non-metal or metalloid to those atoms.", "Electrons between the atoms, as in an electride, count as an atom's unless the density has a maximum there.", "The values leave out spin–orbit coupling.", "The remaining notes are on the crystal's structure and ground state.", "r²SCAN puts the magnetic metals Cr, Fe and Co too low in energy beside many of their compounds, so one that has been made can seem unstable, most of all where that element is among its competing phases.", "r²SCAN can give a metal moments that are too large, or that the real one lacks, and can choose the wrong order."], "values": {"mean_charges_e": {"Fe": 0.02, "Ni": -0.25, "Sb": 0.06}, "charges_of_unlike_sites_e": {"Sb1": 0.09, "Sb2": 0.02}, "mean_basin_volumes_Å3": {"Fe": 13.2, "Ni": 13.8, "Sb": 24.4}}, "structure": {"cell": {"a": 5.536, "b": 3.51, "c": 6.425, "beta": 90.32}, "sites": [["Fe", "1a", 0, 0, 0], ["Ni", "1h", 0.5, 0.5, 0.5], ["Sb", "2m", 0.2002, 0, 0.3573], ["Sb", "2n", 0.2979, 0.5, 0.859]], "relaxed_in": "r²SCAN", "starting_structure": "a calculated one from the Materials Project"}, "ground_state": {"method": "r²SCAN", "program": "our DFT code", "energy_above_hull_meV_per_atom": 41, "magnetic_order": "antiferromagnetic"}, "run_times": {"this_property": ["Our DFT code, r²SCAN single point with Bader charges (12 atoms, 336 k-points, spin-polarised): 35 s on 16 vCPUs (AMD EPYC)."]}}